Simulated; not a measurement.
{"formula": "TiTaSi2As2", "space_group": "P4mm", "property": "optical response and colour of a metal", "method": {"name": "r²SCAN", "program": "dft", "known_error": "In our tests on 21 metals, its reflectance near 633 nm missed the measured one by 4 percentage points in the median, but by 19 to 28 in copper, TiN and AuAl₂, and in an earlier test by 38 in VN."}, "notes": ["The spectrum is that of independent particles, without local fields or spin–orbit coupling. The free electrons' damping isn't calculated, but taken as 0.1 eV. The transitions between bands are smeared by 0.1 eV, and their lifetimes, which would smooth peaks and dips, are left out.", "A reflectance is a flat surface's at normal incidence, and the colour is that of its mirror reflection in daylight. They and ε are means over polarisations. The film is free-standing and has that mean ε, and the sunlight is AM1.5G. The sphere is far smaller than the wavelength, and a value for a range is a mean over photon energy.", "The lowest plasmon is taken as the first energy at which ε₁ rises through zero with an ε₂ under 2, or under 5 if that zero is sharp. The strongest peak of energy loss can lie far higher. Over 8 eV ε₁ often grazes zero, so the plasmon can be many eV wide, and another zero could have counted. Its energy hasn't been tested against measurement."], "values": {"unscreened_plasma_energy_of_free_electrons_eV": 3.64, "least_unscreened_plasma_energy_over_polarisations_eV": 2.07, "polarisation_of_plasmon_and_onset": "across c", "lowest_plasmon_eV": 20.23, "interband_onset_eV": null, "reflectance_percent": {"450 nm": 53, "550 nm": 48, "633 nm": 47, "650 nm": 46}, "permittivity_at_633_nm": {"ε1": 19, "ε2": 16}, "interband_ε2": {"0.5 eV": 20, "0.75 eV": 17, "1 eV": 18, "1.25 eV": 17, "1.5 eV": 13, "2 eV": 17, "3 eV": 24, "5 eV": 16}, "colour_CIELAB": {"L*": 75, "a*": 1, "b*": -4, "C*": 4}, "sunlight_absorbed_by_an_opaque_piece_percent": 51, "daylight_through_a_10_nm_film_percent": 20, "width_of_hyperbolic_range_eV": 0.0, "absorption_of_a_small_sphere_in_water_um2_per_um3": {"400 to 700 nm": 6.9, "700 to 1350 nm": 4.6}, "mean_interband_ε2_from_800_to_2500_nm": 17}, "structure": {"cell": {"a": 3.48, "c": 7.857}, "sites": [["Ti", "1a", 0, 0, 0], ["Ta", "1b", 0.5, 0.5, 0.4848], ["Si", "2c", 0.5, 0, 0.7439], ["As", "1a", 0, 0, 0.3481], ["As", "1b", 0.5, 0.5, 0.1238]], "relaxed_in": "r²SCAN", "starting_structure": "a calculated one from the Open Quantum Materials Database"}, "ground_state": {"method": "r²SCAN", "program": "dft", "energy_above_hull_meV_per_atom": 11, "magnetic_order": "none"}, "notes_on_the_results": {"notes": ["The free electrons' plasma energy is 3.64 eV (4.2 across c and 2.1 along c). The plasmon is given for light polarised across c, where the crystal conducts best. That polarisation's ε₁ first rises through zero at 0.86 eV, but with an ε₂ of 19 that is too damped to count as a plasmon. The lowest zero that is sharp, or has little loss, is the plasmon at 20.23 eV.", "Up to 8 eV, the mean ε₂ of the transitions between bands has a local peak of 26 at 2.8 eV. For light polarised across c, the ε₂ of the transitions between bands is already over 1 at 0.3 eV, the lowest energy that is looked at, so no onset is given. A clear window, in which it stays under 1 just above the plasmon, is looked for only where the plasmon lies under 5 eV.", "At 633 nm, depending on the polarisation, it reflects 45% across c and 50% along c, a contrast of 4 points by the unrounded values.", "Between 0.5 and 5 eV, a small sphere of it in water absorbs with its most prominent peak at 1.38 eV, where its cross-section for each volume is 5.6 μm² per μm³ and ε is 6.6 + 15i for the polarisation that absorbs most. By 5 eV that cross-section has risen further, to 33. The sphere's plasmon needs ε₁ near −3.5 and a small ε₂.", "From 0.32 eV to 0.86 eV, ε₁ is negative for one polarisation and positive for another, and that is the widest of several such stretches. But to count as hyperbolic it has to be larger in size than ε₂ in both, and no such range is 0.05 eV wide. Within that stretch it comes nearest at 0.66 eV, where ε is −18 + 22i across c and 17 + 22i along c."]}, "run_times": {"this_property": ["r²SCAN single point with independent-particle optics (6 atoms, 600 k-points, 40 empty bands): 12 min on 4 vCPUs (AMD EPYC)."]}}